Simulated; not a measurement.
{"formula": "PtAs2", "space_group": "Pa-3", "property": "point defect", "of": {"defect": "P on As's site"}, "method": {"name": "HSE06 supercell at one k-point, with the atoms held where r²SCAN left them after a search in PBEsol, and corrected for its size", "program": "VASP 6.6.1, with our DFT code for the band gap and the permittivities, and pydefect 0.10.1 for the correction", "known_error": "This sort of defect wasn't checked systematically, but donors' levels deeper than 0.1 eV were 0.3 eV from measured ones on average, and anion vacancies' 0.5 eV."}, "notes": ["An electron that might trap itself beside it wasn't sought. Only the nearest neighbours are listed, so longer bonds may be left out."], "caution": "The crystal's structure or ground state is in some doubt; see the notes after the results.", "values": {"host_band_gap_eV": 0.61, "stable_charges": [0], "transition_levels": []}, "structure": {"cell": {"a": 6.009}, "sites": [["Pt", "4a", 0, 0, 0], ["As", "8c", 0.384, 0.384, 0.384]], "relaxed_in": "r²SCAN", "starting_structure": "a measured one from the Crystallography Open Database"}, "ground_state": {"method": "r²SCAN", "program": "our DFT code", "energy_above_hull_meV_per_atom": 0, "magnetic_order": "none"}, "notes_on_the_results": {"notes": ["Charges from +2 to −2 were calculated, in a supercell of 48 atoms whose images lie 10.4 Å apart. There, at one mean-value k-point, away from Γ, VASP relaxed 15 defect structures with PBEsol, and then, with r²SCAN, the best at each charge that the defect held. A relaxation stops, often at its first step in the second functional, once it is predicted to gain under 4 meV more in the first or 8 meV in the second, and that gain is counted. One that runs out of steps may have up to 50 meV left. The size correction (after Kumagai and Oba) uses a static permittivity of 27.", "VASP then ran HSE06 on one of the defect's structures and on the perfect cell, with the atoms held. Those are the states that were stable in r²SCAN or might become so, and the hybrid hasn't tested any other charge. The valence-band top is the perfect cell's highest level, moved by r²SCAN's step from its k-point to the true top, and the gap of 0.6 eV is HSE06's by our DFT code. These values leave out spin–orbit coupling, which widens the ground state's gap by 0.02 eV.", "The defect is neutral at every Fermi level, with no level found in the gap. No positive state was found to be stable in the gap. No negative state was found to be stable in the gap.", "Counting from the valence-band top, the study from r²SCAN's energies, in the same gap, has no level in the gap.", "At a charge of 0, it has 1 As at 2.35 Å and 3 Pt at 2.45 Å, where As had 1 As at 2.42 Å and 3 Pt at 2.51 Å.", "The remaining notes are on the crystal's structure and ground state.", "In r²SCAN, a gap as narrow as this crystal's is often half the real one, or less."]}, "run_times": {"this_property": ["Our DFT code, r²SCAN single point (12 atoms, 54 k-points): 7 s on 4 vCPUs (AMD EPYC).", "Our DFT code, HSE06 single point with band energies (12 atoms, 5×5×5 k-mesh, bands at 3 k-points): 2.0 min on 16 vCPUs (AMD EPYC).", "Our DFT code, r²SCAN single point with band energies (12 atoms, 5×5×5 k-mesh, bands at 4 k-points): 7 s on 4 vCPUs (AMD EPYC).", "Our DFT code, r²SCAN DFPT Γ-point phonons, permittivity and Born charges with their ground state (12 atoms, 5×5×5 k-mesh, further k-points of its own for the field's response): 61 s on 16 vCPUs (Intel Xeon).", "pydefect, finite-size charge corrections, 12 runs: 2 s each on 4 vCPUs (AMD EPYC), summing to 24 s.", "Its runs, timed or not, include those on the perfect crystal, and the semilocal search for the defect's structures."]}}